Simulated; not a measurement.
{"film": "amorphous InGaZnO₄ of low density (4.75 g/cm³)", "defect": "an oxygen vacancy", "method": "Plane-wave PAW DFT in VASP 6.6.1, with the potentials In_d, Ga_d_GW, Zn, O and H, at 450 eV, in a periodic amorphous cell of about 72 metal atoms, made self-consistent at the one k-point (¼, ¼, ¼). Each run begins with a rough one in PBEsol, which in a charged cell gives a BRMIX warning, as it starts from neutral atoms. Every run is a single point at a structure that r²SCAN relaxed in our DFT code, in a cell that a learned potential had quenched. A defect's structure is a minimum from a search about one site. It needn't be the lowest there, nor its charge the stable one. The cell has one defect for about 100 O, and a uniform background cancels any charge. Its O are matched to the perfect film's by the least movement, which also names any vacant site, and a distance from the defect is from the nearest of that site and its H. r²SCAN and LAK are meta-GGAs, and HSE06 is a screened hybrid. A quadrupole coupling, as NMR sees it, is C_Q = eQV_zz/h, where V_zz is the largest principal value in size of the electric field gradient at the nucleus, with the atoms at rest and no spin. η is that tensor's asymmetry, from 0 to 1, and near 1 the sign of C_Q means little. Q is 2.85783 for ²H, −25.58 for ¹⁷O, 772 for ¹¹⁵In, 107 for ⁷¹Ga and 122 for ⁶⁷Zn, in mb (Pyykkö, Mol. Phys. 116, 1328, 2018), the last good to 8%. The cores are frozen, so their polarisation is left out. The atoms described are any H, any hydroxyl's O, the nearest metal to any H on metal and, where electrons are trapped, the nearby metal or pair of metals whose spheres gain most s electrons in r²SCAN. Beside an H, those must also match the metals that hold the electrons in our DFT code. If that leaves no O or no metal, the most changed one is added, which is that within 4 Å whose 1s level the defect moves most, up or down. In, Ga and Zn count as bonded to O within 2.65, 2.35 and 2.5 Å, and to H within 2.45, 2.2 and 2.25, and H to O within 1.3.", "film's_making": "The film is modelled by 8 cubic, periodic and stoichiometric cells of 168 atoms, with no surface and no hydrogen of their own. A learned potential cooled each from a melt, at 10 K/ps from 1,900 to 700 K, in a swollen box that it then released, which left it less dense, with wider voids. r²SCAN relaxed the cells to zero pressure, though a cube keeps a shear stress of about 1 GPa, and aged them: it put a vacancy (neutral, and +2) or a proton at each O, or a hydride beside each metal atom, relaxed, undid that and relaxed again, and kept any form that was over 0.04 eV lower with no O–O or metal–metal bond. A wider search can still find lower ones. A sputtered or ALD film isn't made so, and its structure may differ.", "known_errors": "Against PySCF's r²SCAN with all electrons in 11 small molecules, the gradients at In, Ga and Zn were on average 10 to 12% too small with the usual potentials, and 2 to 4% with semicore ones, which free the next s and p shells. With either they were about 4% too small at O, and 3% too large at H. In four cells of amorphous InGaZnO₄, semicore potentials raised In's by 10%, Ga's by 9% and Zn's by 4%. No value here is corrected for that. In five defects' cells with the usual potentials, a cutoff of 600 eV or four k-points moved an element's in r²SCAN by under 1% on average. No larger cell was tried, and no second code has repeated a film.", "lab_check": "Against seven measured couplings of Zn, Ga and O in crystalline oxides and hydroxides, r²SCAN's median miss was 20%, which misses our bar of 15%, LAK's 20% and HSE06's 18%. r²SCAN's were 20 to 26% too small at three Ga, 43% at the one Zn, and up to 17% too large at three O. With semicore potentials, which we tried afterwards, its median miss was 18%. We found none at In or H, or in a film.", "series": "Quadrupole couplings: oxygen vacancies in amorphous InGaZnO₄ of low density (4.75 g/cm³)", "cell": {"name": "cell 1, site 164", "atoms_with_no_defect": "In24 Ga24 Zn24 O96", "side_Å": 13.92, "film's_density_g/cm³": 4.75}, "charge": "0", "metals_about_the_vacant_site_in_the_perfect_film": "InGaZn", "atoms_within_4_Å_of_the_defect_or_described_below,_by_their_numbers_in_this_cell,_xyz_in_Å": "the vacant site: 0.00 0.00 0.00; In 5: -0.65 1.27 -0.52; Zn 54: 1.56 -0.05 -0.76; O 163: -2.55 0.09 -0.60; Ga 37: -2.06 -1.64 -0.71; O 73: -1.18 -2.37 0.74; O 135: -0.45 0.79 -2.67; Zn 70: 0.80 -2.53 1.05; O 80: -1.78 2.10 1.05; O 146: 2.53 -1.51 0.43; O 122: 1.80 -1.41 -2.15; O 97: -1.24 -2.19 -2.27; O 125: 2.83 1.32 -1.42; Zn 57: -2.32 0.95 2.49; O 133: -0.29 3.26 -1.51; O 99: -1.89 -0.82 3.09; Zn 61: 3.29 2.01 0.24; Ga 41: 2.54 -2.71 -1.06; O 142: 1.05 -3.71 -0.52", "about_this_form": ["In r²SCAN this form's highest filled level lies 0.3 to 0.7 eV under the conduction edge. ", "The film doesn't go back once this defect is undone, so its changes include a lasting rearrangement."], "nuclei": [{"nucleus": "¹⁷O of atom 135", "is": "the most changed O within 4 Å", "neighbours_(and_how_many_O_each_metal_has)": "Ga at 1.79 Å (4 O), In at 2.09 Å (5 O), In at 2.21 Å (4 O)", "from_the_defect_Å": 2.82, "in_the_perfect_film": "Ga at 1.80 Å (4 O), In at 2.11 Å (5 O), In at 2.13 Å (5 O)", "moved_from_there_Å": 0.06, "in_the_perfect_film_in_r²SCAN": {"C_Q_MHz": 4.13, "η": 0.69}, "C_Q_MHz": {"r²SCAN": 4.54, "LAK": 4.11, "HSE06": 4.78}, "η": {"r²SCAN": 0.57, "LAK": 0.61, "HSE06": 0.55}}, {"nucleus": "¹¹⁵In of atom 5", "is": "a metal with a share of the trapped electrons", "neighbours": "O at 2.11, 2.21, 2.24 and 2.25 Å; nearest metal Zn at 2.58 Å", "from_the_defect_Å": 1.52, "in_the_perfect_film": "O at 2.05, 2.10, 2.12, 2.13 and 2.19 Å; nearest metal Ga at 2.84 Å", "moved_from_there_Å": 0.67, "s_electrons_gained_in_r²SCAN": 0.13, "in_the_perfect_film_in_r²SCAN": {"C_Q_MHz": 331, "η": 0.18}, "C_Q_MHz": {"r²SCAN": -236, "LAK": -239, "HSE06": -254}, "η": {"r²SCAN": 0.55, "LAK": 0.57, "HSE06": 0.57}}, {"nucleus": "⁶⁷Zn of atom 54", "is": "a metal with a share of the trapped electrons", "neighbours": "O at 1.96, 1.98 and 2.12 Å; nearest metal In at 2.58 Å", "from_the_defect_Å": 1.74, "in_the_perfect_film": "O at 1.89, 1.93, 1.93 and 2.12 Å; nearest metal Ga at 2.81 Å", "moved_from_there_Å": 0.18, "s_electrons_gained_in_r²SCAN": 0.06, "in_the_perfect_film_in_r²SCAN": {"C_Q_MHz": 24.1, "η": 0.66}, "C_Q_MHz": {"r²SCAN": 15.7, "LAK": 16.1, "HSE06": 16.9}, "η": {"r²SCAN": 0.67, "LAK": 0.72, "HSE06": 0.71}}], "other_atoms_within_4_Å": {"columns": "the atom (and its neighbours), its distance from the defect in Å, C_Q in MHz in the perfect film in r²SCAN, the same here in r²SCAN, LAK and HSE06, and η here in r²SCAN", "rows": ["O 163 (InGaZn) 2.62 4.64 4.93 4.68 5.13 0.39", "Ga 37 (4 O) 2.72 17.0 26.4 26.4 27.2 0.54", "O 73 (Ga2Zn) 2.74 4.86 5.66 5.24 5.85 0.48", "Zn 70 (4 O) 2.85 26.1 22.5 23.0 22.9 0.72", "O 80 (InGaZn) 2.95 4.46 3.93 3.50 4.16 0.42", "O 146 (GaZn3) 2.98 -2.38 2.46 2.38 2.52 0.52", "O 122 (Ga2Zn) 3.14 4.50 4.64 4.39 4.80 0.44", "O 97 (Ga3) 3.39 4.09 3.16 3.01 3.18 0.10", "O 125 (InZn2) 3.43 4.23 4.73 4.39 4.92 0.94", "Zn 57 (4 O) 3.54 -25.5 -26.0 -26.2 -27.4 0.32", "O 133 (In3, was In4) 3.60 2.13 2.05 1.70 2.25 0.57", "O 99 (GaZn2) 3.71 5.17 4.85 4.55 5.01 0.73", "Zn 61 (3 O) 3.86 57.3 57.8 58.7 58.6 0.07", "Ga 41 (4 O) 3.86 -17.9 -17.6 -17.7 -18.3 0.69", "O 142 (Ga2Zn) 3.89 -4.53 -4.37 -4.19 -4.44 0.84"]}, "run_times": ["r²SCAN ground state, with core levels and field gradients, in VASP, 2 runs (167 to 168 atoms): 509 to 685 s each on 16 vCPUs (AMD EPYC, Intel Xeon).", "LAK ground state, with core levels and field gradients, in VASP (167 atoms): 846 s on 16 vCPUs (AMD EPYC).", "HSE06 ground state, with core levels and field gradients, in VASP (167 atoms): 3,877 s on 16 vCPUs (AMD EPYC)."]}